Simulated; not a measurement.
{"formula": "HfRh3", "space_group": "Pm-3m", "property": "sound speeds, the Debye temperature, and rough estimates of the thermal conductivity", "method": {"name": "Christoffel's equation for sound, starting from the crystal as relaxed in r²SCAN", "program": "dft", "run_in": "r²SCAN", "by_quantity": ["Debye temperature, longitudinal speed of sound, transverse speed of sound: r²SCAN, from the elastic constants"], "in_general": "The elastic constants, from strained cells in the ground state's own method, give the speeds and the Debye temperature. Cahill's model gives the conductivity of a glass, and Slack's formula a rough one for the crystal, with no scattering calculated and the anharmonicity guessed from Poisson's ratio. In our test on 51 measured crystals, with r²SCAN's elastic constants, Slack's was typically off by a factor of 2.6, either way. The ground state's own program gives the stresses. Our own scripts fit the elastic constants to them, and apply the published formulas."}, "structure": {"cell": {"a": 3.916}, "sites": [["Hf", "1a", 0, 0, 0], ["Rh", "3c", 0, 0.5, 0.5]], "relaxed_in": "r²SCAN", "starting_structure": "a measured one from the Crystallography Open Database"}, "values": {"longitudinal_sound_speed_of_a_polycrystal_in_km/s": 5.5, "shear_sound_speed_of_a_polycrystal_in_km/s": 3.05, "Debye_mean_of_the_sound_speeds_in_km/s": 3.38, "highest_sound_speed_in_any_direction_in_km/s": 5.81, "lowest_sound_speed_in_any_direction_in_km/s": 2.54, "acoustic_impedance_of_a_polycrystal_in_MRayl": 74.1, "Debye_temperature_from_the_elastic_constants_in_K": 408, "least_lattice_thermal_conductivity_at_300_K_by_Cahill's_model_in_W/(m_K)": 0.94, "lattice_thermal_conductivity_at_300_K_by_Slack's_formula_in_W/(m_K)": null}, "notes_on_the_results": {"notes": ["Sound, from the elastic constants by the DFT code's r²SCAN: in a polycrystal 5.50 km/s lengthwise and 3.05 in shear, from a bulk modulus of 240 GPa, a shear modulus of 126 GPa and a density of 13.47 g/cm³. Its acoustic impedance is 74.1 MRayl.", "The three waves' speeds in km/s are 5.14, 3.46 and 3.46 along a. Over all directions they range from 2.54 to 5.81.", "Debye temperature: 408 K, from a mean speed of 3.38 km/s, which is over the single crystal's directions and weights the slowest waves most.", "Cahill's model gives 0.94 W/(m K) at 300 K for the conductivity that its lattice would have as a glass, which is roughly the least that it could have.", "In r²SCAN it is a metal, whose electrons carry and scatter heat, so Slack's estimate is left out."]}, "run_times": {"this_calculation": ["r²SCAN relaxation in a fixed cell for the elastic constants, 2 runs (4 atoms, 19×19×19 k-mesh, 1 step): 19 to 33 s each on 16 vCPUs."]}}